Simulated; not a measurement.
{"property": "how strain changes a hop's barrier", "host": "fcc Au", "formula": "Au", "defect": "Co on a site of Au paired with a vacancy of Au", "symbol": "Co_Au–v_Au", "method": "Plane-wave PAW DFT, in a supercell of 108 sites with 4×4×4 k-points, Methfessel–Paxton smearing of 0.2 eV and the defect's own symmetry, at 0 K and without vibrations, dispersion or spin–orbit coupling. The starts are the lowest form and the highest saddle of the lowest path for long-range travel that a search with elastic bands had found in r²SCAN, without strain and with an older build. That path keeps the vacancy within 4.2 Å of the guest. PBEsol relaxed the atoms to 0.005 eV/Å without strain, and to 0.01 at each strain of the series. The saddle, to twice those forces, came from a minimum-mode search on 2×2×2 k-points that tested its curvature and order once but not its ends, and was mostly followed by relaxations across that mode and our own Newton steps along it. r²SCAN and RPBE each moved the atoms again, without strain. Each method has its own lattice and elastic constants, and its cutoff's middle is 390 eV in PBEsol, 570 eV in r²SCAN and 390 eV in RPBE. Each relaxed cell was searched for lower electronic states of that symmetry. A strained one starts from the unstrained structure and magnetic order, so another form may come lower under strain. Dipoles come from the stress less the perfect supercell's, averaged over the defect's own symmetry.", "known_error": "This kind missed its check against measurements. The main methods missed five measured migration volumes, all small and four of them in metals, by 93% of their mean size on average, and one in its sign. PBEsol came within 15% on average of ten activation volumes of diffusion in Cu, Ag, Au and Al, but those are mostly the vacancy's formation. Five interstitials' anisotropies at rest in bcc metals came within 4% on average, though four were measured only as one range. No compound or saddle's anisotropy was checked. The k-mesh suits the barrier and the migration volume, in which its error mostly cancels, but is coarse for each state's own relaxation volume and dipole. ", "definitions": "Strain and stress are positive in tension. The conventional cell's a lies along x and its b in the plane of x and y, and tensors are listed as xx, yy, zz, yz, xz and xy. The elastic dipole is minus the formation energy's slope in the strain, with the atoms' chemical potentials fixed. The relaxation volume is that energy's slope in the pressure, where 1 Å³ is 6.24 meV/GPa. It's the crystal's change of volume at a fixed number of sites. An atom's listed neighbours are only its nearest, and may leave out bonds that are over about a tenth longer. So these volumes and the series leave out the new site that a vacancy's atom may take elsewhere, which its formation volume and enthalpy would include. The barrier is the saddle's energy over the lowest form's, which needn't lie beside it, and leaves out the defect's formation. The migration dipole is the saddle's less the mean over the lowest form's orientations, and a positive migration volume means that pressure raises the barrier. Under biaxial strain the crystal is a film on the named plane with a free face, and under uniaxial stress a bar along the named direction with free sides, both by linear elasticity. Slopes are for the printed orientation under each equivalent plane or direction. The series takes at each sign the one that lowers the energy most, as if the defect could turn, and does so for the form and the saddle separately, so it gives the easiest copy of this hop, which needn't be enough for long-range travel. The barrier's slopes hold only while a strain splits the lowest form's orientations by less than kT.", "notes": ["Another saddle on the path lay within 0.15 eV of this one, and could become the highest under strain.", "Another form lay within 0.15 eV of the lowest, and could fall below it under strain."], "host_crystal": {"space_group": "Fm-3m", "a_b_c_Å": {"PBEsol": [4.083, 4.083, 4.083], "r²SCAN": [4.124, 4.124, 4.124], "RPBE": [4.198, 4.198, 4.198]}, "volume_per_atom_Å3": {"PBEsol": 17.01, "r²SCAN": 17.54, "RPBE": 18.5}, "bulk_modulus_GPa": {"PBEsol": 175, "r²SCAN": 154, "RPBE": 121}, "elastic_constants_in_PBEsol_GPa": {"C11": 193, "C12": 166, "C44": 34}}, "lowest_form": {"structure_in_PBEsol": {"point_group_within_0.04_Å": "4mm", "in_words": "One Co has 12 Au at 2.81 to 2.85 Å, and lies on a site of Au, which in the perfect crystal has 12 neighbours at a mean 2.89 Å. A site of Au, which in the perfect crystal has 12 neighbours at a mean 2.89 Å, is empty, with 12 Au at 2.81 to 2.83 Å from its middle. The largest moments, in μB, are 1.77 on Co.", "nearest_atoms_Å": ["Co 2.02 0.00 0.00", "Au 0.02 1.97 0.00", "Au 0.02 0.00 1.97", "Au 2.04 1.99 1.99", "Au -2.01 1.99 1.99", "Au 0.02 -1.97 0.00", "Au 2.04 -1.99 1.99", "Au 0.02 0.00 -1.97", "Au 2.04 1.99 -1.99", "Au -2.01 -1.99 1.99", "Au -2.01 1.99 -1.99", "Au 2.04 -1.99 -1.99", "Au -2.01 -1.99 -1.99", "Au -4.02 2.00 0.00", "Au -4.02 0.00 2.00", "Au -4.02 -2.00 0.00", "Au -4.02 0.00 -2.00", "Au 4.06 2.00 0.00", "Au 4.06 0.00 2.00", "Au 4.06 -2.00 0.00"]}, "change_in_the_cell's_moment_μB": {"PBEsol": 1.7, "r²SCAN": 2.1, "RPBE": 2.1}, "guest's_moment_μB": {"PBEsol": 1.8, "r²SCAN": 2.1, "RPBE": 2.0}, "Bader_charges_and_volumes_in_PBEsol": "Co +0.53 e and 11.5 Å³", "elastic_dipole_eV": {"PBEsol": [-13.3, -13.1, -13.1, 0.0, 0.0, 0.0], "r²SCAN": [-11.8, -11.6, -11.6, 0.0, 0.0, 0.0], "RPBE": [-9.7, -9.5, -9.5, 0.0, 0.0, 0.0]}, "relaxation_volume_Å3": {"PBEsol": -12.0, "r²SCAN": -12.1, "RPBE": -12.7}}, "saddle": {"structure_in_PBEsol": {"point_group_within_0.04_Å": "mmm", "in_words": "One Co lies between the sites, with 4 Au at 2.55 Å. A site of Au, which in the perfect crystal has 12 neighbours at a mean 2.89 Å, is empty, with 11 Au at 2.71 to 2.93 Å from its middle. A second has the same distances. The largest moments, in μB, are 2.02 on Co.", "nearest_atoms_Å": ["Co 0.00 0.00 0.00", "Au 1.01 -1.01 2.12", "Au -1.01 1.01 2.12", "Au 1.01 -1.01 -2.12", "Au -1.01 1.01 -2.12", "Au -2.92 0.92 0.00", "Au -0.92 2.92 0.00", "Au 2.92 -0.92 0.00", "Au 0.92 -2.92 0.00", "Au 3.01 3.01 0.00", "Au -3.01 -3.01 0.00", "Au -3.02 -1.02 2.03", "Au 1.02 3.02 2.03", "Au 3.02 1.02 2.03", "Au -1.02 -3.02 2.03", "Au -3.02 -1.02 -2.03", "Au 1.02 3.02 -2.03", "Au 3.02 1.02 -2.03", "Au -1.02 -3.02 -2.03"]}, "change_in_the_cell's_moment_μB": {"PBEsol": 2.0, "r²SCAN": 2.1, "RPBE": 2.1}, "guest's_moment_μB": {"PBEsol": 2.0, "r²SCAN": 2.1, "RPBE": 2.1}, "Bader_charges_and_volumes_in_PBEsol": "Co +0.59 e and 13.9 Å³", "elastic_dipole_eV": {"PBEsol": [-10.6, -10.6, -5.8, 0.0, 0.0, 0.7], "r²SCAN": [-10.0, -10.0, -6.0, 0.0, 0.0, 0.3], "RPBE": [-8.0, -8.0, -4.2, 0.0, 0.0, 0.4]}, "relaxation_volume_Å3": {"PBEsol": -8.2, "r²SCAN": -9.0, "RPBE": -8.9}}, "hop": {"largest_moves_between_its_ends": "Co by (2.1, 2.1, 0.0) Å", "barrier_eV": {"PBEsol": 0.89, "r²SCAN": 0.59, "RPBE": 0.63}, "migration_dipole_eV": {"PBEsol": [2.6, 2.6, 7.4, 0.0, 0.0, 0.7], "r²SCAN": [1.7, 1.7, 5.7, 0.0, 0.0, 0.3], "RPBE": [1.6, 1.6, 5.3, 0.0, 0.0, 0.4]}, "migration_volume_Å3": {"PBEsol": 3.8, "r²SCAN": 3.1, "RPBE": 3.8}, "slopes_of_the_barrier": {"meV_per_%_of_biaxial_strain": {"(1 1 1), (1 1 -1)": {"PBEsol": -15, "r²SCAN": -11, "RPBE": -10}, "(1 -1 -1), (1 -1 1)": {"PBEsol": -37, "r²SCAN": -22, "RPBE": -23}}, "meV_per_%_of_strain_under_uniaxial_stress": {"[1 0 0], [0 1 0]": {"PBEsol": 20, "r²SCAN": 17, "RPBE": 16}, "[0 0 1]": {"PBEsol": -50, "r²SCAN": -41, "RPBE": -38}}}, "classical_rates_with_an_assumed_prefactor_of_1e13_per_s": {"at_400_°C": {"log10_of_hops_per_s": {"PBEsol": 6.3, "r²SCAN": 8.5, "RPBE": 8.3}, "factor_at_1_GPa_of_pressure": {"PBEsol": 0.66, "r²SCAN": 0.71, "RPBE": 0.67}, "range_of_the_methods_in_decades": 2.2}}}, "agreement_of_the_methods": "Each of the defect's volumes and slopes has 3 methods. Of the 7 that aren't close to zero, they agree on every sign, and their range is a median 21% of the largest size.", "series_in_PBEsol": {"hydrostatic_pressure": {"volume_change_%": [-1.5, 0.0, 1.5], "pressure_GPa": [2.75, 0.0, -2.5], "lowest_form": {"mean_distance_from_Co_to_its_12_nearest_Au_Å": [2.81, 2.824, 2.837], "mean_distance_from_an_empty_site_of_Au_to_its_neighbours_Å": [2.809, 2.826, 2.843]}, "saddle": {"mean_distance_from_Co_to_its_4_nearest_Au_Å": [2.54, 2.553, 2.566], "mean_distance_from_an_empty_site_of_Au_to_its_neighbours_less_any_that_has_left_its_site_Å": [2.833, 2.849, 2.865]}, "barrier_eV": [0.954, 0.89, 0.829]}, "biaxial_strain_on_(1 1 1)_unless_another_is_named": {"strain_%": [-2.0, -1.0, 0.0, 1.0, 2.0], "stress_GPa": [-4.1, -1.83, 0.0, 1.45, 2.59], "volume_change_per_unit_strain": 0.62, "lowest_form": {"mean_distance_from_Co_to_its_12_nearest_Au_Å": [2.81, 2.817, 2.824, 2.829, 2.832], "mean_distance_from_an_empty_site_of_Au_to_its_neighbours_Å": [2.81, 2.819, 2.826, 2.833, 2.839]}, "saddle": {"plane": ["(1 1 1)", "(1 1 1)", null, "(1 -1 -1)", "(1 -1 -1)"], "mean_distance_from_Co_to_its_4_nearest_Au_Å": [2.542, 2.548, 2.553, 2.559, 2.565], "mean_distance_from_an_empty_site_of_Au_to_its_neighbours_less_any_that_has_left_its_site_Å": [2.832, 2.841, 2.849, 2.854, 2.859]}, "barrier_eV": [0.967, 0.919, 0.89, 0.87, 0.872]}, "uniaxial_stress_along_[1 0 0]_unless_another_is_named": {"strain_%": [-1.0, 0.0, 1.0], "stress_GPa": [-0.35, 0.0, 0.42], "volume_change_per_unit_strain": 0.07, "lowest_form": {"direction": ["[1 0 0]", null, "[0 1 0]"], "mean_distance_from_Co_to_its_12_nearest_Au_Å": [2.822, 2.824, 2.824], "mean_distance_from_an_empty_site_of_Au_to_its_neighbours_Å": [2.825, 2.826, 2.827]}, "saddle": {"direction": ["[1 0 0]", null, "[0 0 1]"], "mean_distance_from_Co_to_its_4_nearest_Au_Å": [2.556, 2.553, 2.562], "mean_distance_from_an_empty_site_of_Au_to_its_neighbours_less_any_that_has_left_its_site_Å": [2.848, 2.849, 2.849]}, "barrier_eV": [0.875, 0.89, 0.845]}}, "run_times": ["PBEsol relaxation and search for lower states of the perfect supercell, in the DFT code (108 atoms): 73 s on 32 vCPUs (AMD EPYC).", "PBEsol relaxation and search for lower states, in the DFT code, 2 runs (107 atoms): 705 to 2,252 s each on 32 vCPUs (Intel Xeon).", "PBEsol relaxations and searches for lower states under strain of the perfect supercell, in the DFT code, 6 runs (108 atoms): 198 to 465 s each on 32 vCPUs (AMD EPYC).", "PBEsol relaxations and searches for lower states under strain, in the DFT code, 3 runs (107 atoms): 738 to 3,308 s each on 32 vCPUs (AMD EPYC, Intel Xeon).", "PBEsol saddle search, in the DFT code (107 atoms): 1,070 s on 32 vCPUs (AMD EPYC).", "PBEsol saddle search and search for lower states, in the DFT code (107 atoms): 627 s on 32 vCPUs (Intel Xeon).", "PBEsol saddle searches and searches for lower states under strain, in the DFT code, 3 runs (107 atoms): 1,678 to 2,929 s each on 32 vCPUs (Intel Xeon).", "r²SCAN relaxation and search for lower states of the perfect supercell, in the DFT code (108 atoms): 193 s on 32 vCPUs (Intel Xeon).", "r²SCAN relaxation and search for lower states, in the DFT code (107 atoms): 1,752 s on 32 vCPUs (Intel Xeon).", "r²SCAN saddle search and search for lower states, in the DFT code (107 atoms): 1,803 s on 32 vCPUs (Intel Xeon).", "RPBE relaxation and search for lower states of the perfect supercell, in the DFT code (108 atoms): 39 s on 32 vCPUs (AMD EPYC).", "RPBE relaxation and search for lower states, in the DFT code (107 atoms): 435 s on 32 vCPUs (AMD EPYC).", "RPBE saddle search and search for lower states, in the DFT code (107 atoms): 854 s on 32 vCPUs (Intel Xeon)."]}